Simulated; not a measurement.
{"material": "amorphous SiO₂/largely crystalline HfO₂ with an oxide layer of 75% Pa and 25% B", "family": "dipole layers between amorphous silica and largely crystalline hafnia", "design": {"dopant": "B", "codopant": "Pa", "share": 75}, "added_cations_1e14_per_cm2": {"B": 1.81, "Pa": 5.44}, "method": "Learned potentials made this structure. NEP89 quenched the two films, and PET-MAD relaxed them, and then, with every mass set to 25 u, melted the middle of the stack at 5000 K, held it at 3200 K for 4.5 ps, cooled it to 1400 K in 9 ps and then to 100 K, and relaxed it. r²SCAN at 500 eV (PAW, Γ point, dipole correction) then relaxed it for up to 12 steps, towards 0.12 eV/Å. Atoms tagged 0 stayed where the potentials put them, and those tagged 2 moved as one body. The undoped stacks' and crystalline oxides' values were calculated beforehand in the DFT code, with the same PAW files. A threshold shift is the vacuum step of a blank, which is the same stack with a layer of HfO₂, less this stack's.", "check_against_measurements": "This method missed its check: for six elements, differences between mean shifts were 0.32 V off, where 0.25 was allowed and predicting no change gives 0.44. That supports a large change's direction, and not its size. The other quantities are unchecked. No measured shift was compared for B. No measured shift was compared for Pa.", "limits": "There is no silicon channel, gate metal or fixed charge, and the layer was put at the interface by hand. The potentials have no explicit long-range electrostatics. PET-MAD's energies favour large dipoles more than r²SCAN's do, so it probably exaggerates differences between layers. The slab's free faces can set its gap. The melt's height is fixed by an assumed volume for each oxide, which the added thickness mostly repeats.", "note": "This is one small glass. Its step scatters from glass to glass by 0.6 to 1.2 V, depending on the layer, so only the mean of many is a prediction. A state's shares are as the DFT code divides it among the atoms, and another division would give other shares.", "zero_of_the_shifts": "The blank only adds HfO₂ to HfO₂, which should shift nothing, yet its vacuum step lies 0.26 ± 0.05 V from that of the stack with no layer, for an unknown cause. So the zero of these shifts is unsure by about that much, and those from the blank were mostly more negative than the measured ones. This layer's mean shift is negative from the blank and positive from the stack with no layer, so the calculation doesn't show which way it moves a threshold.", "threshold_shift_of_all_cells_V": {"mean": -0.244, "standard_error": 0.064, "cells": 126, "mean_from_the_stack_with_no_layer": 0.022}, "r2SCAN": {"vacuum_step_hafnia_less_silica_eV": -0.552, "slab_gap_eV": 2.558, "highest_filled_state_shares": {"O": 0.95, "Si": 0.0, "Hf": 0.05, "Pa": 0.0, "B": 0.0}, "lowest_empty_state_shares": {"O": 0.1, "Si": 0.0, "Hf": 0.0, "Pa": 0.89, "B": 0.0}, "threshold_shift_V": -0.972, "largest_force_left_eV_per_angstrom": 0.104, "dopants": {"B": {"effective_coordination_number": 3.47, "oxygen_bond_angstrom": 1.413, "share_of_its_oxygens_on_Si": 0.29, "share_of_its_oxygens_on_Hf": 0.57}, "Pa": {"effective_coordination_number": 5.49, "oxygen_bond_angstrom": 2.185, "share_of_its_oxygens_on_Si": 0.27, "share_of_its_oxygens_on_Hf": 0.58}}, "Si_O_Si_bridges": 43, "oxygens_on_one_Si": 10, "O_O_bonds": 0}, "structure_from_the_learned_potentials": {"cell_angstrom": [10.5, 10.5, 30.0], "elements": "O Si Si O O O Si O O O O Si O Si Si O Si Si O O O Si Si O O O O O O O O O Si O O O Si Si O O O Si O O O O Si O Si O Si O O O O Si O O Si Si O O Si Si O O Si O Si O O O Hf O O Hf O O Hf O O O Hf Hf Hf O O Hf O O Hf O O Hf O O O Hf O O O O O O Hf Hf O O O O O O O O O O O Hf Hf O O O O O O Hf Hf O O Hf O O Hf Hf Hf O O O O Hf O Hf Hf Hf O O O Pa Pa O Pa B Pa O O O O O Pa O O O O O Pa O O O B O", "tags": "11011110011110101111101110110111100101000000001100000110011111001001000012212211222112212211122211111112211121121222122111212212221122222111122111111111111111111111111111", "positions_angstrom": [[1.596, 2.551, 9.723], [1.887, 8.002, 9.52], [0.545, 3.571, 9.084], [0.857, 2.41, 12.241], [10.177, 4.311, 10.27], [8.828, 10.34, 18.422], [4.781, 2.355, 11.783], [4.433, 6.752, 5.498], [5.133, 9.379, 5.993], [9.187, 9.28, 11.043], [4.856, 5.475, 9.746], [8.796, 5.105, 10.666], [0.021, 0.06, 12.87], [8.955, 9.348, 7.134], [4.646, 1.055, 14.589], [5.259, 4.156, 5.553], [1.515, 7.699, 12.254], [9.626, 9.228, 12.64], [0.208, 8.061, 13.13], [5.219, 1.829, 10.307], [8.854, 5.575, 12.212], [8.358, 6.497, 8.388], [3.435, 9.785, 11.24], [5.905, 3.416, 12.17], [3.323, 3.116, 11.692], [4.256, 7.725, 7.935], [8.886, 6.536, 9.889], [9.627, 5.403, 14.811], [6.817, 6.023, 8.311], [4.604, 1.24, 12.944], [7.592, 3.721, 19.559], [8.382, 9.138, 13.639], [5.742, 0.378, 9.762], [9.848, 2.943, 8.11], [9.446, 10.3, 8.348], [2.778, 8.856, 12.484], [4.066, 5.213, 5.931], [2.065, 2.183, 11.22], [5.896, 3.523, 7.964], [5.955, 1.586, 6.038], [10.474, 4.151, 5.821], [6.244, 3.152, 6.418], [1.408, 8.662, 8.171], [2.59, 8.597, 5.93], [10.284, 9.016, 6.208], [8.441, 7.936, 7.708], [8.406, 5.517, 13.778], [9.477, 1.305, 10.799], [6.064, 0.06, 6.652], [7.864, 3.404, 6.231], [1.165, 8.214, 6.638], [2.559, 4.74, 5.484], [1.379, 4.453, 7.987], [7.318, 0.167, 9.871], [2.61, 0.664, 11.209], [1.242, 4.994, 6.435], [0.971, 6.608, 6.467], [2.449, 6.496, 9.413], [9.998, 1.521, 12.378], [8.919, 10.497, 9.966], [5.028, 9.925, 10.914], [7.399, 4.381, 10.108], [9.262, 3.897, 6.896], [3.867, 6.323, 8.724], [3.074, 8.968, 9.928], [5.434, 0.229, 8.152], [4.122, 8.143, 6.337], [0.908, 7.884, 10.77], [6.134, 4.733, 9.025], [9.126, 5.378, 7.537], [7.634, 10.082, 6.495], [3.843, 5.244, 7.53], [3.687, 3.977, 18.191], [5.528, 7.661, 22.7], [5.527, 10.384, 22.506], [6.273, 2.299, 19.149], [9.027, 7.66, 22.698], [7.279, 5.174, 24.461], [5.478, 9.01, 17.611], [7.277, 6.189, 20.812], [9.03, 10.384, 22.507], [0.277, 2.734, 24.511], [9.028, 3.882, 24.088], [8.887, 4.974, 20.233], [5.714, 5.649, 16.045], [3.777, 5.175, 24.461], [9.026, 2.41, 22.698], [2.117, 0.691, 20.087], [3.777, 7.983, 24.513], [7.277, 2.733, 24.516], [9.011, 10.131, 20.43], [0.256, 0.863, 20.872], [7.112, 4.28, 16.299], [9.029, 9.131, 24.09], [0.278, 7.983, 24.512], [0.278, 10.425, 24.463], [9.496, 5.49, 18.311], [1.852, 7.346, 19.874], [10.347, 8.775, 19.687], [6.368, 7.527, 16.522], [5.111, 5.649, 18.05], [1.205, 7.35, 17.897], [3.62, 8.637, 17.053], [0.276, 5.175, 24.461], [2.028, 3.881, 24.087], [7.93, 8.374, 15.419], [3.681, 6.682, 20.865], [1.349, 9.746, 15.718], [7.277, 10.424, 24.463], [2.382, 9.27, 19.567], [9.058, 2.082, 13.534], [9.029, 5.134, 22.503], [4.869, 2.53, 17.764], [2.028, 10.384, 22.506], [5.528, 5.135, 22.505], [5.528, 2.41, 22.7], [7.392, 6.617, 14.404], [5.528, 3.881, 24.088], [7.277, 6.546, 22.987], [2.495, 2.718, 19.668], [9.229, 0.525, 16.19], [0.425, 6.294, 20.859], [2.028, 2.409, 22.698], [7.141, 1.054, 20.732], [3.778, 2.734, 24.514], [3.777, 1.294, 22.989], [5.42, 5.92, 20.067], [7.278, 7.983, 24.515], [2.027, 5.135, 22.505], [2.028, 9.131, 24.089], [2.27, 5.387, 19.159], [9.919, 3.188, 16.346], [0.277, 6.545, 22.987], [5.528, 9.131, 24.09], [0.276, 1.295, 22.988], [2.027, 7.661, 22.696], [3.778, 10.425, 24.464], [7.48, 8.984, 20.798], [10.345, 3.651, 20.527], [1.639, 4.217, 20.642], [3.947, 0.792, 20.906], [7.277, 1.295, 22.989], [3.777, 6.546, 22.987], [5.729, 9.834, 20.555], [6.06, 1.735, 14.991], [1.673, 6.489, 15.389], [1.456, 3.673, 14.585], [1.254, 2.045, 16.096], [0.172, 5.607, 16.716], [7.499, 4.142, 13.69], [2.922, 5.021, 14.262], [8.182, 0.361, 17.249], [8.016, 2.504, 15.526], [4.228, 6.91, 14.768], [5.423, 8.111, 19.37], [5.242, 4.667, 14.067], [3.839, 4.661, 16.145], [1.767, 3.639, 17.247], [0.298, 9.327, 17.639], [1.301, 0.799, 18.002], [3.254, 1.645, 15.239], [4.617, 9.948, 14.871], [2.187, 6.309, 12.633], [4.906, 3.97, 19.944], [2.968, 8.52, 15.121], [7.557, 1.658, 17.551], [5.631, 0.171, 18.755], [7.216, 9.863, 16.683], [6.175, 4.078, 13.314], [9.523, 7.864, 16.434]]}, "structure_after_r2SCAN": {"cell_angstrom": [10.5, 10.5, 30.0], "elements": "O Si Si O O O Si O O O O Si O Si Si O Si Si O O O Si Si O O O O O O O O O Si O O O Si Si O O O Si O O O O Si O Si O Si O O O O Si O O Si Si O O Si Si O O Si O Si O O O Hf O O Hf O O Hf O O O Hf Hf Hf O O Hf O O Hf O O Hf O O O Hf O O O O O O Hf Hf O O O O O O O O O O O Hf Hf O O O O O O Hf Hf O O Hf O O Hf Hf Hf O O O O Hf O Hf Hf Hf O O O Pa Pa O Pa B Pa O O O O O Pa O O O O O Pa O O O B O", "tags": "11011110011110101111101110110111100101000000001100000110011111001001000012212211222112212211122211111112211121121222122111212212221122222111122111111111111111111111111111", "positions_angstrom": [[1.653, 2.612, 9.745], [1.906, 8.023, 9.512], [0.545, 3.571, 9.084], [0.898, 2.431, 12.239], [10.182, 4.306, 10.264], [9.082, 10.391, 18.262], [4.82, 2.231, 11.846], [4.433, 6.752, 5.498], [5.133, 9.379, 5.993], [9.178, 9.305, 11.005], [4.855, 5.474, 9.744], [8.808, 5.11, 10.639], [0.057, 0.085, 12.791], [8.955, 9.348, 7.134], [4.729, 1.094, 14.667], [5.259, 4.156, 5.553], [1.515, 7.728, 12.211], [9.645, 9.262, 12.588], [0.217, 8.096, 13.094], [5.171, 1.785, 10.322], [8.897, 5.616, 12.163], [8.358, 6.497, 8.388], [3.47, 9.793, 11.219], [6.012, 3.215, 12.212], [3.39, 3.074, 11.806], [4.256, 7.725, 7.935], [8.911, 6.541, 9.872], [9.685, 5.455, 14.723], [6.817, 6.023, 8.311], [4.646, 1.076, 12.985], [7.77, 3.717, 19.366], [8.408, 9.187, 13.589], [5.752, 0.368, 9.756], [9.848, 2.943, 8.11], [9.446, 10.3, 8.348], [2.796, 8.881, 12.462], [4.066, 5.213, 5.931], [2.117, 2.202, 11.233], [5.896, 3.523, 7.964], [5.955, 1.586, 6.038], [10.474, 4.151, 5.821], [6.244, 3.152, 6.418], [1.408, 8.662, 8.171], [2.59, 8.597, 5.93], [10.284, 9.016, 6.208], [8.441, 7.936, 7.708], [8.454, 5.542, 13.713], [9.526, 1.34, 10.744], [6.064, 0.06, 6.652], [7.864, 3.404, 6.231], [1.165, 8.214, 6.638], [2.559, 4.74, 5.484], [1.379, 4.453, 7.987], [7.336, 0.239, 9.857], [2.652, 0.681, 11.184], [1.242, 4.994, 6.435], [0.971, 6.608, 6.467], [2.455, 6.512, 9.419], [10.028, 1.551, 12.324], [8.931, 10.53, 9.942], [5.069, 9.877, 10.892], [7.394, 4.391, 10.115], [9.262, 3.897, 6.896], [3.867, 6.323, 8.724], [3.088, 8.998, 9.903], [5.434, 0.229, 8.152], [4.122, 8.143, 6.337], [0.902, 7.949, 10.74], [6.134, 4.733, 9.025], [9.126, 5.378, 7.537], [7.634, 10.082, 6.495], [3.843, 5.244, 7.53], [3.823, 3.982, 18.016], [5.655, 7.62, 22.528], [5.654, 10.343, 22.334], [6.39, 2.344, 19.026], [9.155, 7.62, 22.526], [7.407, 5.134, 24.289], [5.565, 9.165, 17.349], [7.411, 6.183, 20.618], [9.157, 10.343, 22.335], [0.404, 2.693, 24.339], [9.155, 3.841, 23.916], [9.038, 4.975, 20.065], [5.784, 5.745, 15.891], [3.904, 5.134, 24.289], [9.153, 2.369, 22.526], [2.228, 0.702, 19.911], [3.904, 7.942, 24.341], [7.404, 2.692, 24.345], [9.094, 10.128, 20.288], [0.387, 0.845, 20.696], [7.198, 4.38, 16.175], [9.156, 9.09, 23.918], [0.405, 7.942, 24.341], [0.406, 10.385, 24.292], [9.667, 5.525, 18.173], [2.014, 7.279, 19.76], [10.384, 8.705, 19.602], [6.477, 7.6, 16.408], [5.223, 5.676, 17.871], [1.3, 7.277, 17.813], [3.72, 8.438, 16.949], [0.404, 5.135, 24.289], [2.156, 3.84, 23.916], [8.082, 8.347, 15.36], [3.832, 6.708, 20.688], [1.51, 9.734, 15.707], [7.405, 10.383, 24.292], [2.333, 9.264, 19.299], [9.088, 2.109, 13.475], [9.157, 5.094, 22.332], [5.028, 2.559, 17.581], [2.156, 10.343, 22.334], [5.656, 5.094, 22.333], [5.656, 2.369, 22.529], [7.428, 6.64, 14.305], [5.656, 3.841, 23.916], [7.404, 6.505, 22.816], [2.668, 2.702, 19.529], [9.465, 0.747, 16.079], [0.564, 6.241, 20.691], [2.156, 2.368, 22.527], [7.266, 1.053, 20.55], [3.905, 2.693, 24.342], [3.905, 1.254, 22.817], [5.568, 5.982, 19.857], [7.406, 7.942, 24.343], [2.154, 5.094, 22.333], [2.155, 9.09, 23.917], [2.436, 5.35, 19.028], [10.019, 3.325, 16.24], [0.404, 6.504, 22.815], [5.656, 9.09, 23.918], [0.404, 1.254, 22.816], [2.154, 7.62, 22.525], [3.905, 10.384, 24.293], [7.577, 8.98, 20.602], [10.473, 3.62, 20.34], [1.76, 4.167, 20.492], [4.069, 0.717, 20.715], [7.404, 1.254, 22.818], [3.904, 6.505, 22.815], [5.83, 9.843, 20.352], [6.104, 1.903, 14.933], [1.836, 6.528, 15.268], [1.555, 3.805, 14.609], [1.25, 1.988, 16.041], [0.342, 5.524, 16.578], [7.583, 4.147, 13.624], [3.033, 5.034, 14.096], [8.422, 0.433, 17.109], [8.089, 2.606, 15.479], [4.326, 6.955, 14.58], [5.513, 8.191, 19.115], [5.322, 4.723, 13.905], [3.911, 4.726, 15.991], [1.86, 3.575, 17.153], [0.468, 9.24, 17.646], [1.425, 0.841, 17.865], [3.282, 1.68, 15.169], [4.804, 10.043, 15.213], [2.205, 6.337, 12.527], [5.086, 4.0, 19.746], [3.06, 8.511, 15.058], [7.708, 1.682, 17.432], [5.734, 0.24, 18.567], [7.476, 9.919, 16.535], [6.262, 4.029, 13.257], [9.699, 7.876, 16.339]]}, "run_times": ["melt and quench of 2 cells with the learned potential PET-MAD, 64 runs (170 atoms): 2,174 to 5,826 s each on 4 vCPUs (AMD EPYC, Intel Xeon).", "r²SCAN relaxation, 128 runs (170 atoms): 224 to 2,794 s each on 16 vCPUs (AMD EPYC, Intel Xeon).", "HSE06 single point, 4 runs (170 atoms): 547 to 1,471 s each on 16 vCPUs (AMD EPYC, Intel Xeon)."]}